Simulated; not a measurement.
{"fragment": "BH2OCH(CH2N(CH3)2)(CH3)", "formula": "BC5H14NO", "face": "Ni(111)", "about": "Part of a network of reactions for the thermal atomic layer deposition of Ni on itself. The slab was cut from the crystal at rev-vdW-DF2's lattice (a = 3.497 Å), and is 6.1 Å thick, with its lowest 50% of atoms held. It's a magnet in rev-vdW-DF2, with up to 0.7 μB on an atom, and the learned potentials that proposed its structures take no spin. In rev-vdW-DF2's tests of this slab with Cl, CO and an adatom, a finer k-mesh than the energies' moved an energy of adsorption by up to 0.01 eV (0.8%), a wider cell (where the site was the same) by 0.007 eV (0.4%), and more held layers by 0.01 eV (0.6%), where the percentages are of those energies' mean size. r²SCAN+rVV10 makes the clean slab a stronger magnet than rev-vdW-DF2 does (0.81 μB an atom against 0.65), and can stand apart on it: counted from CH₄ and H₂, it puts a C atom 0.48 eV higher, against at most 0.13 on the pure metals without spin.", "method": "Plane-wave PAW DFT. rev-vdW-DF2 made the structures and vibrations, from starts that learned potentials proposed, and r²SCAN+rVV10, optB88-vdW and RPBE are single points on those structures. optB88-vdW is close kin to rev-vdW-DF2, so their agreement shows little, and RPBE has no dispersion, so it binds large fragments too weakly. A star marks what is adsorbed. Each fragment is alone in its cell on a clean face, where a film that grows is crowded and rough. Energies are electronic, with no zero-point energy unless they say so. The slab is Ni64, with its lowest 32 atoms held, in a cell of 0.85 nm² by 25 Å, with a dipole correction. Its k-mesh is 2×2 shifted for structures and 3×3 shifted for energies, which are extrapolated from a Gaussian smearing of 0.2 eV. Each energy had a search for lower electronic states. rev-vdW-DF2's also tested for a magnet, and the other methods have spin only where it found one. Free molecules and solids were relaxed in rev-vdW-DF2 too, in cells and meshes of their own, and each method has one cutoff for them and the slab. Atoms count as bonded within 1.22 times the sum of their covalent radii plus 0.1 Å, and hollows of different stacking aren't told apart. Wavenumbers are with the slab held still, so by the reduced mass the stretch of a bond to one of its atoms is too low, by up to about half where that atom is much the lighter.", "search": "The learned potential PET-MAD relaxed 112 starts, which were made by docking it at random sites. It then tried 96 changes to the lowest. Another learned potential relaxed 144 more starts. DFT relaxed 5 of the proposed structures.", "known_errors": ["Against 9 binding energies of H, O and small molecules on Ru, Rh and Ir, derived from measurements, the mean absolute error was 0.33 eV (29% of the mean size) in rev-vdW-DF2, 0.49 (43%) in r²SCAN+rVV10, 0.33 (29%) in optB88-vdW and 0.29 (25%) in RPBE. In rev-vdW-DF2, all of them were too strong. RPBE's error is mostly that of NH₃ and two alkanes, which it binds too weakly or not at all. In rev-vdW-DF2, 7 differences between them of over 0.2 eV (0.61 on average) were 25% off, and 100% had the right sign. So rev-vdW-DF2 missed our pass mark (0.2 eV and 25%, with differences under 50% off and 85% right in sign). Trends between faces are barely tested. No measured case had a halogen, a precursor or a large ligand, or was on Mo or a compound.", "A random 75 early fragments were searched again, about three times as hard and from another seed. In rev-vdW-DF2 that found a state over 0.1 eV lower (3% of a mean formation energy) in 6 of them, by at most 0.8 eV. The larger ones among them had had about 50 to 65 starts on PET-MAD, where later ones have 112."], "first_starts_that_became_something_else_on_PET-MAD": {"BOCH(CH2N(CH3)2)(CH3)* + 2 H*": 38, "BHOCH(CH2N(CH3)2)(CH3)* + H*": 12, "cyclo[BHN(CH3)2CH2CH(CH3)O]* + H*": 1, "cyclo[BH2N(CH3)2CH2CH(CH3)O]*": 1}, "adsorption_energy_eV": {"reaction": "BH2OCH(CH2N(CH3)2)(CH3)(g) → BH2OCH(CH2N(CH3)2)(CH3)*", "rev-vdW-DF2": -1.73, "r²SCAN+rVV10": -2.09, "optB88-vdW": -1.72, "RPBE": 0.0, "range": "2.09 eV, 151% of their mean size (0.37 eV without RPBE)", "signs": "too near zero to tell"}, "formation_energy_eV": {"reaction": "BH3(g) + H2O(g) + 5 CH4(g) + NH3(g) → BH2OCH(CH2N(CH3)2)(CH3)* + 7 H2(g)", "rev-vdW-DF2": 0.88, "r²SCAN+rVV10": 1.08, "optB88-vdW": 0.87, "RPBE": 4.1, "range": "3.23 eV, 186% of their mean size (0.21 eV without RPBE)", "signs": "agree"}, "desorption": {"about": "Whole, by detailed balance with an ideal gas, assuming that every collision sticks with no barrier, on 15 sites a nm². It may react sooner. The adsorbate's atoms vibrate harmonically on a rigid slab, with imaginary modes and those under 50 cm⁻¹ raised to that, which understates the entropy of what is loosely bound.", "°C": [200, 300, 400], "rev-vdW-DF2_zero_point_change_on_adsorbing_eV": -0.13, "free_energy_of_adsorption_at_10_Pa_eV": {"rev-vdW-DF2": [-0.45, -0.17, 0.11], "r²SCAN+rVV10": [-0.81, -0.53, -0.25], "optB88-vdW": [-0.44, -0.16, 0.12]}, "log10_rate_constant_per_s": {"rev-vdW-DF2": [-0.9, 2.4, 4.6], "r²SCAN+rVV10": [-4.7, -0.8, 1.9], "optB88-vdW": [-0.8, 2.4, 4.7], "range": [3.9, 3.2, 2.8]}, "unbound_at_this_structure_or_too_weakly_bound_for_a_rate_in": ["RPBE"]}, "in_rev-vdW-DF2": {"bonded": "B to 3 Ni; H to 1 Ni (×2); N to 1 Ni", "bonds_to_the_slab_Å": {"B1–Ni(s)": [2.01, 2.06, 2.18], "H2–Ni(s)": [1.62], "H3–Ni(s)": [1.54], "N14–Ni(s)": [2.19]}, "own_bonds_Å": {"B1–H2": 1.34, "B1–H3": 1.44, "B1–O4": 1.4, "O4–C5": 1.44, "C5–C7": 1.52, "C5–C11": 1.52, "C11–N14": 1.49, "N14–C15": 1.49, "N14–C19": 1.49}, "bader_charge_e": -0.15, "bader_charges_e": {"B1": 1.24, "O4": -1.28, "C5": 0.48, "C7": 0.02, "C11": 0.3, "N14": -0.9, "C15": 0.27, "C19": 0.27}, "work_function_eV": {"clean": 5.33, "with_it": 3.84}, "d_band_centre_of_the_bonded_atoms_when_clean_eV": -1.46, "moment_of_the_cell_μB": {"clean": 41.45, "with_it": 40.48}, "largest_move_of_a_slab_atom_Å": 0.3, "wavenumbers_cm-1": "72 77 85 119 142 165 196 211 229 255 279 296 319 335 363 410 444 468 507 540 604 696 799 835 889 916 975 986 1006 1025 1074 1085 1115 1133 1148 1164 1206 1253 1279 1314 1350 1361 1375 1376 1400 1410 1419 1424 1432 1434 1440 1444 1663 1734 2657 2869 2871 2878 2943 2957 2963 2972 3000 3013 3019 3059", "poses_and_their_eV_above_it_on_the_structures_mesh": [["B to 3 Ni; H to 1 Ni (×2); N to 1 Ni", 0.0], ["B to 3 Ni; H to 1 Ni (×2); N to 1 Ni", 0.02], ["B to 3 Ni; H to 1 Ni (×2); N to 1 Ni", 0.16], ["B to 3 Ni; H to 1 Ni (×2); O to 1 Ni; N to 1 Ni", 0.19]], "structure_Å": "B1 0.00 0.00 1.55; H2 1.19 -0.60 1.74; H3 -1.01 -1.02 1.52; O4 -0.26 0.80 2.66; C5 -1.61 1.25 2.87; H6 -2.17 1.14 1.90; C7 -2.30 0.36 3.90; H8 -2.30 -0.68 3.54; H9 -1.77 0.41 4.86; H10 -3.34 0.67 4.04; C11 -1.70 2.71 3.28; H12 -1.38 2.82 4.33; H13 -2.77 2.97 3.22; N14 -0.95 3.73 2.48; C15 0.48 3.71 2.88; H16 1.01 4.52 2.36; H17 0.56 3.86 3.97; H18 0.93 2.75 2.61; C19 -1.50 5.05 2.89; H20 -2.55 5.14 2.58; H21 -0.92 5.85 2.42; H22 -1.43 5.16 3.99; Ni(s) 1.37 -0.61 0.13; Ni(s) 0.12 1.52 -0.01; Ni(s) -1.15 -0.65 0.03; Ni(s) -1.12 3.64 0.29"}, "run_times": ["a search for a fragment's poses with the learned potential PET-MAD (86 atoms): 877 s on 16 vCPUs (AMD EPYC).", "relaxations with a learned potential, and not DFT (86 atoms): 41 s on one shared H100.", "rev-vdW-DF2 relaxation of a slab, 6 runs (64 to 86 atoms): 78 to 904 s each on 16 vCPUs (AMD EPYC, Intel Xeon).", "rev-vdW-DF2 single point on a slab, with a search for lower electronic states, 3 runs (64 to 86 atoms): 123 to 302 s each on 16 vCPUs (AMD EPYC, Intel Xeon).", "r²SCAN+rVV10 single point on a slab, with a search for lower electronic states, 2 runs (64 to 86 atoms): 588 to 859 s each on 16 vCPUs (AMD EPYC).", "optB88-vdW single point on a slab, with a search for lower electronic states, 2 runs (64 to 86 atoms): 178 to 463 s each on 16 vCPUs (AMD EPYC, Intel Xeon).", "RPBE single point on a slab, with a search for lower electronic states, 2 runs (64 to 86 atoms): 187 to 314 s each on 16 vCPUs (AMD EPYC, Intel Xeon).", "rev-vdW-DF2 force constants of an adsorbate by finite differences in the DFT code, 4 runs (86 atoms): 796 to 3,357 s each on 16 vCPUs (AMD EPYC, Intel Xeon)."]}